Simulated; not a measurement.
{"series": "A metal's adatom takes a ligand from the terrace and desorbs (the metal and its face: Ru on Ru(10-10); the atoms of that element that it already has: 3; its other ligands, which are O atoms: 0; the atoms of that element on the cell's terrace: 1)", "what_changes": "the element that it takes", "about": "These values are gathered from the members' own records, and the series may have further members that aren't given here. A pair of members is compared in the methods that have both. The methods disagree on it if two put it in opposite orders, each by more than any stated margin, and it's otherwise too close to tell if one is within that margin. Signs are counted likewise. A percentage is null where the mean size is within the margin. Agreement between methods doesn't show that they're right.", "quantities": [{"quantity": "the barrier to the ligand's uptake, from the lowest earlier minimum, in eV"}, {"quantity": "the reaction energy of the ligand's uptake, to the lowest adsorbed product found, in eV", "methods_and_checks": ["Plane-wave PAW DFT on slabs in the DFT code, with no zero-point terms. A learned potential proposed the structures, r²SCAN+rVV10 converged them, and any other method is a single point on those. This sort of step hasn't been checked against measurements. In a related check of 14 measured bonds of H, O, Cl and I atoms to metals, r²SCAN+rVV10 overbound by a mean 12% (28% in the four with a halogen), where RPBE erred by 5%. The methods' agreement is therefore also counted without them."]}, {"quantity": "the desorption energy of the lowest adsorbed product found, in eV", "methods_and_checks": ["Plane-wave PAW DFT on slabs in the DFT code, with no zero-point terms. A learned potential proposed the structures, r²SCAN+rVV10 converged them, and any other method is a single point on those. This sort of step hasn't been checked against measurements. In a related check of 14 measured bonds of H, O, Cl and I atoms to metals, r²SCAN+rVV10 overbound by a mean 12% (28% in the four with a halogen), where RPBE erred by 5%. The methods' agreement is therefore also counted without them."], "agreement": {"margin": 0.03, "rev-vdW-DF2 against r²SCAN+rVV10": {"on_each_pair's_order": {"agree": 3, "disagree": 0}, "mean_difference": -0.337, "mean_absolute_difference_as_percent_of_the_mean_size": 4.7}, "RPBE against r²SCAN+rVV10": {"on_each_pair's_order": {"agree": 3, "disagree": 0}, "mean_difference": -2.26, "mean_absolute_difference_as_percent_of_the_mean_size": 31.9}}}, {"quantity": "the reaction energy, to the product in the gas, in eV", "methods_and_checks": ["Plane-wave PAW DFT on slabs in the DFT code, with no zero-point terms. A learned potential proposed the structures, r²SCAN+rVV10 converged them, and any other method is a single point on those. This sort of step hasn't been checked against measurements. In a related check of 14 measured bonds of H, O, Cl and I atoms to metals, r²SCAN+rVV10 overbound by a mean 12% (28% in the four with a halogen), where RPBE erred by 5%. The methods' agreement is therefore also counted without them."], "agreement": {"margin": 0.03, "rev-vdW-DF2 against r²SCAN+rVV10": {"on_each_pair's_order": {"agree": 3, "disagree": 0}, "mean_difference": -0.247, "mean_absolute_difference_as_percent_of_the_mean_size": 4.2}, "RPBE against r²SCAN+rVV10": {"on_each_pair's_order": {"agree": 3, "disagree": 0}, "mean_difference": -2.13, "mean_absolute_difference_as_percent_of_the_mean_size": 29.5}}}]}